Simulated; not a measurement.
{"formula": "TiCr2", "space_group": "P6_3/mmc", "property": "the elastic constants, and the bulk, shear and Young's moduli", "method": {"name": "small strains, starting from the crystal as relaxed in vdW-DF-cx", "program": "VASP 6.6.1", "run_in": "vdW-DF-cx", "as_run": ["VASP strained the relaxed crystal, in vdW-DF-cx."], "in_general": "The cell is strained slightly along each independent direction, its atoms are relaxed, and the elastic constants are read from the stresses, in the ground state's own method and magnetic order. The moduli are Hill's means for a dense polycrystal at 0 K. They say how a perfect crystal gives at first, and nothing of when it yields or breaks. Our DFT code, VASP or ABINIT gives the forces and stresses, and our own scripts fit the constants to them. Outside our DFT code they also relax the atoms, and they correct VASP's stress for its cutoff."}, "notes": ["VASP strained the relaxed crystal, in vdW-DF-cx."], "structure": {"cell": {"a": 4.829, "c": 7.744}, "sites": [["Ti", "4f", "1/3", "2/3", 0.0605], ["Cr", "2a", 0, 0, 0], ["Cr", "6h", 0.8301, 0.6602, 0.25]], "relaxed_in": "vdW-DF-cx", "starting_structure": "a measured one from the Crystallography Open Database"}, "values": {"bulk_modulus_in_GPa": 212, "shear_modulus_in_GPa": 73, "Young's_modulus_in_GPa": 197}, "notes_on_the_results": {"notes": ["Elastic constants in GPa (atoms relaxed under strains of about 2%, x along a and y in the plane of a and b): C₁₁ = 333, C₁₂ = 152, C₁₃ = 158, C₃₃ = 308, C₄₄ = 57.7.", "A polycrystal, by Hill's mean: bulk modulus 212 GPa, shear modulus 73.4 GPa, Young's modulus 197 GPa, Poisson's ratio 0.34."]}, "run_times": {"this_calculation": ["The learned potential PET-OMat, finite-difference Hessian to precondition DFT's relaxation, 4 runs (12 atoms): 8 to 12 s each on 4 vCPUs (AMD EPYC), summing to 39 s.", "VASP, vdW-DF-cx relaxation in a fixed cell for the elastic constants, 4 runs (12 atoms, 1,152 k-points): from 7.9 min (2 steps) to 66 min (4 steps) on 16 vCPUs, summing to 1.9 h.", "Together these used 31 vCPU-hours."]}}